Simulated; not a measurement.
{"series": "Crystals of M(ptac)3(bipy) (ptac is CC(C)(C)C(=O)C=C([O-])C(F)(F)F; bipy is c1ccnc(c1)-c1ccccn1)", "what_changes": "the metal M, or the crystal's form", "about": "These values are gathered from the members' own records, and the series may have further members that aren't given here. A pair of members is compared in the methods that have both. The methods disagree on it if two put it in opposite orders, each by more than any stated margin, and it's otherwise too close to tell if one is within that margin. Signs are counted likewise. A percentage is null where the mean size is within the margin. Agreement between methods doesn't show that they're right.", "quantities": [{"quantity": "the static energy of sublimation, in kJ/mol", "methods_and_checks": ["Plane-wave PAW DFT in VASP 6.6.1, at 520 eV, without spin–orbit coupling. rev-vdW-DF2 relaxed the crystal, with its cell and in its starting symmetry unless a mode at Γ proved clearly unstable, and the free molecule. r²SCAN-D4, r²SCAN+rVV10 and, in all but the dearest crystals, PBE0-D4 are single points on those structures. The compound is taken to stay this crystal and to evaporate whole: melting, other crystal forms, the loss of a ligand and decomposition weren't calculated, so a value doesn't show that it can be sublimed. In a check against measurements, rev-vdW-DF2 met our marks for enthalpies and temperatures, but missed our mark for changes between like compounds. They're mostly halides, carbonyls, cyclopentadienyls and β-diketonates, with no amide or alkoxide. Some vibrations, single points and gases' shapes were redone after its first scores. On 69 measured crystals the enthalpy's mean error was 13% in rev-vdW-DF2, 13% in r²SCAN-D4, 19% in r²SCAN+rVV10 and 11% in PBE0-D4, with biases of +8%, +3%, +17% and +3%. Part of that is the measurements', as two of one compound differ by 13% on average, in the 39 that have several. In rev-vdW-DF2 the change between 92 like pairs was off by 14 kJ/mol (81% of its mean size), with the right sign in 40 of the 53 changes of 10 kJ/mol or more. On 29, the kelvins at which a measured pressure is reached were off by 8%, 12%, 8% and 12%, in that order of methods, and the pressures by a mean 1.0, 1.6, 1.0 and 1.7 powers of ten. For the 16 metal-organics, hypothetical packings included, log10 of the calculated pressure over the measured one averaged +1.2, +1.9, +0.1 and +2.4, and 9 M(acac)3's entropies of sublimation were 12 to 20% too high, which r²SCAN+rVV10's high enthalpies offset. Hypothetical packings were off by 24% in 25 enthalpies and 15% in 6 temperatures, in rev-vdW-DF2. The worst temperature, ZrBr4's, was off by -44%."], "members": [{"member": "Y(ptac)3(bipy) in P-1, hypothetical, packed as its analogue in COD 7233199", "rev-vdW-DF2": 208.7, "r²SCAN-D4": 192.5, "r²SCAN+rVV10": 226.5, "PBE0-D4": 181.6}, {"member": "La(ptac)3(bipy) in P-1, hypothetical, packed as its analogue in COD 7045186", "rev-vdW-DF2": 213.4, "r²SCAN-D4": 197.0, "r²SCAN+rVV10": 229.4, "PBE0-D4": 189.0}, {"member": "Ce(ptac)3(bipy) in P-1, COD 7045186", "rev-vdW-DF2": 213.1, "r²SCAN-D4": 196.9, "r²SCAN+rVV10": 230.5, "PBE0-D4": 187.6}, {"member": "Nd(ptac)3(bipy) in P-1, COD 7045184", "rev-vdW-DF2": 212.8, "r²SCAN-D4": 196.6, "r²SCAN+rVV10": 230.7, "PBE0-D4": 186.5}, {"member": "Gd(ptac)3(bipy) in P-1, hypothetical, packed as its analogue in COD 7045184", "rev-vdW-DF2": 210.4, "r²SCAN-D4": 194.6, "r²SCAN+rVV10": 228.6, "PBE0-D4": 184.0}, {"member": "Er(ptac)3(bipy) in P-1, COD 7233199", "rev-vdW-DF2": 207.8, "r²SCAN-D4": 191.0, "r²SCAN+rVV10": 225.5, "PBE0-D4": 180.0}, {"member": "Lu(ptac)3(bipy) in P-1, hypothetical, packed as its analogue in COD 7233199", "rev-vdW-DF2": 205.7, "r²SCAN-D4": 188.8, "r²SCAN+rVV10": 223.6, "PBE0-D4": 177.4}], "agreement": {"margin": 2.0, "all methods": {"on_each_member's_sign": {"agree": 7, "disagree": 0}, "on_each_pair's_order": {"agree": 12, "disagree": 0, "too_close_to_tell": 9}}, "r²SCAN-D4 against rev-vdW-DF2": {"on_each_member's_sign": {"agree": 7, "disagree": 0}, "on_each_pair's_order": {"agree": 15, "disagree": 0, "too_close_to_tell": 6}, "mean_difference": -16.4, "mean_absolute_difference_as_percent_of_the_mean_size": 7.8, "mean_absolute_difference_in_changes_between_members_as_percent_of_their_mean_size": 12.4}, "r²SCAN+rVV10 against rev-vdW-DF2": {"on_each_member's_sign": {"agree": 7, "disagree": 0}, "on_each_pair's_order": {"agree": 13, "disagree": 0, "too_close_to_tell": 8}, "mean_difference": 17.6, "mean_absolute_difference_as_percent_of_the_mean_size": 8.3, "mean_absolute_difference_in_changes_between_members_as_percent_of_their_mean_size": 20.6}, "PBE0-D4 against rev-vdW-DF2": {"on_each_member's_sign": {"agree": 7, "disagree": 0}, "on_each_pair's_order": {"agree": 16, "disagree": 0, "too_close_to_tell": 5}, "mean_difference": -26.5, "mean_absolute_difference_as_percent_of_the_mean_size": 12.6, "mean_absolute_difference_in_changes_between_members_as_percent_of_their_mean_size": 45.2}}}]}